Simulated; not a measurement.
{"formula": "ErZnAsO", "space_group": "P4/nmm", "property": "lattice thermal conductivity", "of": {"temperature_K": 600}, "method": {"name": "the phonons' Boltzmann equation with three-phonon, four-phonon and isotope scattering, and wave-like tunnelling between branches, on forces from r²SCAN", "program": "Our DFT code, phono3py 4.13 and FourPhonon 1.3, with our own scripts for the force constants", "known_error": "In our test of r²SCAN near 300 K on 7 crystals with such strongly damped phonons, it was typically a factor of 1.4 from the measured value, and mostly too low."}, "notes": ["The crystal is taken as perfectly ordered, and any mixing of its elements on one kind of site, as in a solid solution, would usually lower the conductivity, and greatly if their masses differ widely.", "The conductivity is a mean over directions, for the perfect lattice as it is at 0 K, whether or not that survives to this temperature.", "The force constants were fitted to the forces in 90 randomly displaced supercells, with Born charges found by perturbation theory in our DFT code with r²SCAN.", "The strongest bonds set the cubic forces' share, which says little of a loosely held atom.", "The carriers' medians are weighted by the heat that each mode carries, and that of the free path needn't be the product of the other two. These medians follow whichever modes still carry the heat, so more scattering can raise them.", "The carriers' speed along a direction is only its part that way, and the figures that name no direction are of the mean.", "Branches are counted from the lowest at each wavevector.", "The phonons' mesh has 1,183 wavevectors, and a listed mode's share of the heat is that of all its equivalent wavevectors together. The modes nearest Γ also stand for the longer waves that the mesh misses, so their shares, and those of the lowest frequencies, depend on the mesh. The four-phonon rates are sampled at random, so the lifetime and share of a mode that is scattered mostly that way can be far off.", "Tunnelling between branches is in the conductivity, and is left out of the shares of the heat and of the medians.", "The 4f levels of Er, which scatter phonons and hold heat in a real crystal, are left out.", "Wavevectors q are in the reciprocal axes of the conventional cell.", "Our tests of these vibrations against measurement had no crystal with a partly filled 4f shell in the core.", "The remaining notes are on the crystal's structure and ground state.", "Er is calculated as trivalent, with its 4f electrons held in the core, so their moment and levels are left out. Its PAW file is pslibrary's, regenerated with an added f projector that was set by agreement with VASP.", "The gap in r²SCAN is typically 20 to 30% too narrow, by our tests."], "caution": "Some of these results are doubtful; see the notes after them.", "values": {"conductivity_W_per_m_K": 2.8, "conductivity_by_axis_W_per_m_K": {"a": 3.5, "b": 3.5, "c": 1.3}, "isotopically_pure_conductivity_W_per_m_K": 2.8, "conductivity_in_100_nm_grains_W_per_m_K": 2.3, "conductivity_by_axis_within_one_100_nm_grain_W_per_m_K": {"a": 3.0, "b": 3.0, "c": 0.83}, "frequency_below_which_heat_is_carried_in_100_nm_grains_cm-1": {"50%": 75, "90%": 425}, "percent_of_heat_by_the_lowest_three_branches_in_100_nm_grains": 43, "lattice_thermal_diffusivity_mm2_per_s": 1.2, "isochoric_heat_capacity_MJ_per_m3_K": 2.39, "heat_carriers": {"median_free_path_nm": 7.1, "median_speed_km_per_s": 2.2, "median_lifetime_ps": 3.5, "percent_of_heat_capacity_that_carries_half_the_heat": 3.0}, "heat_carriers_along_the_best_direction": {"median_speed_km_per_s": 1.8, "median_lifetime_ps": 3.0, "percent_of_heat_capacity_that_carries_half_the_heat": 3.0}, "heat_carriers_along_the_worst_direction": {"median_speed_km_per_s": 2.1, "median_lifetime_ps": 16, "percent_of_heat_capacity_that_carries_half_the_heat": 0.09}, "frequency_below_which_heat_is_carried_cm-1": {"50%": 61, "90%": 411}, "percent_of_heat_by_frequency_cm-1": {"0 to 50": 43, "50 to 100": 30, "100 to 150": 7, "150 to 200": 2, "200 to 250": 0, "250 to 300": 0, "300 to 350": 0, "350 to 400": 6, "400 to 450": 6, "450 to 500": 2, "over 500": 3}, "percent_of_heat_by_branch": {"1": 11, "2": 20, "3": 21, "4": 9, "5": 6, "6": 5, "7 to 24": 28}, "modes_that_carry_the_most_heat": [{"branch": 3, "at": "q = (1/13, 0, 0)", "equivalent_wavevectors": 4, "frequency_cm-1": 33, "speed_km_per_s": 4.8, "lifetime_ps": 35, "percent_of_heat": 6.6}, {"branch": 2, "at": "q = (1/13, 0, 1/7)", "equivalent_wavevectors": 8, "frequency_cm-1": 21, "speed_km_per_s": 2.7, "lifetime_ps": 37, "percent_of_heat": 3.4}, {"branch": 3, "at": "q = (0, 0, 1/7)", "equivalent_wavevectors": 2, "frequency_cm-1": 21, "speed_km_per_s": 3.9, "lifetime_ps": 70, "percent_of_heat": 3.3}, {"branch": 3, "at": "q = (1/13, 0, 1/7)", "equivalent_wavevectors": 8, "frequency_cm-1": 35, "speed_km_per_s": 4.2, "lifetime_ps": 12, "percent_of_heat": 2.8}, {"branch": 2, "at": "q = (1/13, 1/13, 0)", "equivalent_wavevectors": 4, "frequency_cm-1": 28, "speed_km_per_s": 2.8, "lifetime_ps": 44, "percent_of_heat": 2.3}, {"branch": 2, "at": "q = (1/13, 1/13, 1/7)", "equivalent_wavevectors": 8, "frequency_cm-1": 29, "speed_km_per_s": 2.6, "lifetime_ps": 20, "percent_of_heat": 1.6}, {"branch": 2, "at": "q = (1/13, 0, 0)", "equivalent_wavevectors": 4, "frequency_cm-1": 15, "speed_km_per_s": 2.1, "lifetime_ps": 36, "percent_of_heat": 1.3}, {"branch": 2, "at": "q = (1/13, 0, 2/7)", "equivalent_wavevectors": 8, "frequency_cm-1": 30, "speed_km_per_s": 2.6, "lifetime_ps": 18, "percent_of_heat": 1.2}], "heat_capacity_weighted_anharmonic_linewidth_percent_of_frequency": 5.5, "cubic_forces_at_classical_thermal_displacements_percent_of_harmonic": 25, "four_phonon_percent_of_heat_carrying_phonons_scattering": 15, "tunnelling_percent_of_conductivity": 7}, "structure": {"origin_choice": 2, "cell": {"a": 3.901, "c": 8.821}, "sites": [["Er", "2c", 0.25, 0.25, 0.3799], ["Zn", "2a", 0.75, 0.25, 0], ["As", "2c", 0.25, 0.25, 0.817], ["O", "2b", 0.75, 0.25, 0.5]], "relaxed_in": "r²SCAN", "starting_structure": "a calculated one from the Materials Project"}, "ground_state": {"method": "r²SCAN", "program": "our DFT code", "energy_above_hull_meV_per_atom": 0, "magnetic_order_without_4f_moments": "none"}, "notes_on_the_results": {"notes": ["The conductivity would be 18% higher without four-phonon scattering, and 2% lower in the relaxation-time approximation.", "Our own correction for the longest sound waves, which phono3py's mesh samples poorly, gives 9% of the conductivity.", "The grains' walls are taken to scatter every phonon. The conductivity in grains includes 0.20 W/(m K) of tunnelling, which was calculated again with the walls' scattering added to the modes' widths. The values by axis within one grain include tunnelling.", "Tunnelling isn't calculated again for the mean values without four-phonon scattering and with one isotope of each element, but is held at 0.20 W/(m K).", "By the fitted force constants, the lowest optical mode at Γ is 45 cm⁻¹, moving the atoms mostly perpendicular to c, with 40% of its kinetic energy on Er, 34% on Zn and 23% on As; and the lowest mode of the waves that double the cell, at Z, is 25 cm⁻¹, moving the atoms mostly perpendicular to c, with 90% of its kinetic energy on Er. Under 40 cm⁻¹ the fit can be off by tens of cm⁻¹, and can hide a weak instability. A mode can be low because its atoms are heavy, so these shares needn't show which atom is held most loosely.", "At 600 K its phonons are strongly damped. Heat then also shifts their frequencies, which is left out, and can change the value by a third or more.", "A separate calculation of its harmonic spectrum, by frozen waves, found no imaginary mode at its own wavevectors."]}, "run_times": {"this_property": ["Drawing of randomly displaced supercells: 1 s on 4 vCPUs (Intel Xeon).", "Our DFT code, r²SCAN single point, 80 runs: from 10 s (24 atoms, 12 k-points) to 50 s (40 atoms, 10 k-points) on 4 vCPUs (AMD EPYC), summing to 38 min.", "Our DFT code, r²SCAN single point, 14 runs: from 11 s (40 atoms, 12 k-points) to 25 s (40 atoms, 3×3×3 k-mesh) on 16 vCPUs (AMD EPYC), summing to 3.9 min.", "Our DFT code, r²SCAN DFPT permittivity and Born charges with their ground state (8 atoms, 100 k-points, 1,176-point k-mesh for the field's response in a reduced basis, 2,048-point k-mesh for the sum of the electric susceptibility): 2.1 min on 4 vCPUs (Intel Xeon 6975P-C).", "phono3py and FourPhonon, phonon Boltzmann transport with three-phonon scattering and randomly sampled four-phonon processes, after a fit of force constants to given forces (8 atoms, 1,183 three-phonon q-points): 2.0 min on 16 vCPUs (Intel Xeon).", "Together these used 4.3 vCPU-hours."]}}